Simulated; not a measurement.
{"material": "amorphous SiO₂/largely crystalline HfO₂ with an oxide layer of 50% Lu and 50% Nd", "family": "dipole layers between amorphous silica and largely crystalline hafnia", "design": {"dopant": "Lu", "codopant": "Nd", "share": 50}, "added_cations_1e14_per_cm2": {"Lu": 3.63, "Nd": 3.63}, "method": "Learned potentials made this structure. NEP89 quenched the two films, and PET-MAD relaxed them, and then, with every mass set to 25 u, melted the middle of the stack at 5000 K, held it at 3200 K for 4.5 ps, cooled it to 1400 K in 9 ps and then to 100 K, and relaxed it. r²SCAN in our DFT code at 500 eV (PAW, Γ point, dipole correction) then relaxed it for up to 12 steps, towards 0.12 eV/Å. Atoms tagged 0 stayed where the potentials put them, and those tagged 2 moved as one body. The undoped stacks' and crystalline oxides' values were calculated beforehand in our DFT code, with the same PAW files. A threshold shift is the vacuum step of a blank, which is the same stack with a layer of HfO₂, less this stack's. The learned potential is poor for open 4f shells, so it melted La in place of Nd, and only the DFT relaxation tells the two apart. There Nd is trivalent, with its 4f electrons held in the core, so their levels are left out of the gap.", "check_against_measurements": "This method missed its check: for six elements, differences between mean shifts were 0.32 V off, where 0.25 was allowed and predicting no change gives 0.44. That supports a large change's direction, and not its size. The other quantities are unchecked. No measured shift was compared for Lu. No measured shift was compared for Nd.", "limits": "There is no silicon channel, gate metal or fixed charge, and the layer was put at the interface by hand. The potentials have no explicit long-range electrostatics. PET-MAD's energies favour large dipoles more than r²SCAN's do, so it probably exaggerates differences between layers. The slab's free faces can set its gap. The melt's height is fixed by an assumed volume for each oxide, which the added thickness mostly repeats.", "note": "This is one small glass. Its step scatters from glass to glass by 0.6 to 1.2 V, depending on the layer, so only the mean of many is a prediction. A state's shares are as our DFT code divides it among the atoms, and another division would give other shares.", "caution": "Some of these results are doubtful; see the notes after them.", "zero_of_the_shifts": "The blank only adds HfO₂ to HfO₂, which should shift nothing, yet its vacuum step lies 0.26 ± 0.05 V from that of the stack with no layer, for an unknown cause. So the zero of these shifts is unsure by about that much, and those from the blank were mostly more negative than the measured ones.", "threshold_shift_of_all_cells_V": {"mean": -0.295, "standard_error": 0.064, "cells": 128, "mean_from_the_stack_with_no_layer": -0.03}, "r2SCAN": {"vacuum_step_hafnia_less_silica_eV": -1.688, "slab_gap_eV": 4.025, "highest_filled_state_shares": {"O": 0.92, "Si": 0.02, "Hf": 0.0, "Lu": 0.02, "Nd": 0.04}, "lowest_empty_state_shares": {"O": 0.48, "Si": 0.01, "Hf": 0.17, "Lu": 0.02, "Nd": 0.32}, "threshold_shift_V": 0.227, "largest_force_left_eV_per_angstrom": 0.1, "dopants": {"Lu": {"effective_coordination_number": 4.78, "oxygen_bond_angstrom": 2.16, "share_of_its_oxygens_on_Si": 0.69, "share_of_its_oxygens_on_Hf": 0.19}, "Nd": {"effective_coordination_number": 5.65, "oxygen_bond_angstrom": 2.428, "share_of_its_oxygens_on_Si": 0.38, "share_of_its_oxygens_on_Hf": 0.62}}, "Si_O_Si_bridges": 41, "oxygens_on_one_Si": 15, "O_O_bonds": 0}, "structure_from_the_learned_potentials": {"cell_angstrom": [10.5, 10.5, 29.0], "elements": "O Si O O O O O O O O O O O Si Si Si O O Si Si O O O O Si Si O Si Si O Si O Si O O O O Si O Si Si O O O Si O O O O O Si O O O O O O O Si O Si O Si O O Si Si Si Si O O O Hf O O Hf Hf O O O O O O O O O O O O Hf O O O Hf O Hf O O O O O O Hf O Hf O O Hf Hf Hf O O Hf O O O Hf Hf O O O O Hf O Hf Hf O Hf O Hf O Hf O O Hf Hf O O O Hf O O O Hf Lu O Nd O O O O O O O Lu Lu O Nd Nd Nd O Lu O O", "tags": "01100111000100001100110111110001100100111000001010010110000111100011001111121122222111212221111211212221112211212222112211212122112221122211121211111111111111111111", "positions_angstrom": [[9.02, 7.674, 5.957], [8.659, 8.25, 12.03], [9.699, 5.192, 15.019], [6.569, 7.898, 8.567], [5.704, 0.952, 7.609], [6.138, 9.329, 15.525], [7.851, 9.544, 12.759], [2.688, 1.856, 9.407], [7.184, 9.766, 6.019], [5.627, 4.313, 5.391], [6.888, 3.154, 7.276], [1.359, 3.43, 11.079], [9.786, 10.264, 5.917], [10.114, 6.482, 6.295], [3.222, 9.884, 6.237], [6.782, 3.162, 5.648], [9.681, 4.326, 9.985], [7.066, 7.211, 12.318], [4.653, 4.762, 6.657], [9.652, 3.538, 5.932], [5.663, 6.191, 10.269], [1.079, 6.05, 10.588], [3.261, 10.345, 7.789], [6.101, 4.559, 12.02], [5.862, 6.224, 11.886], [2.4, 6.239, 9.64], [1.77, 9.925, 10.106], [0.313, 4.677, 11.078], [9.175, 4.836, 8.554], [6.327, 1.685, 5.157], [5.993, 0.391, 6.085], [7.07, 10.134, 9.965], [1.206, 9.673, 11.626], [0.166, 2.249, 5.79], [3.303, 5.57, 6.232], [10.205, 4.879, 12.526], [5.41, 5.811, 7.623], [2.508, 6.942, 6.649], [4.072, 0.405, 14.965], [5.55, 3.167, 11.256], [7.717, 8.858, 9.262], [2.224, 7.022, 8.242], [3.272, 8.268, 6.157], [9.987, 6.098, 7.887], [8.67, 9.215, 6.448], [1.891, 0.118, 5.616], [8.523, 7.992, 10.414], [4.352, 3.371, 7.493], [6.272, 2.044, 12.126], [10.084, 5.055, 5.485], [0.534, 0.724, 6.319], [2.937, 4.687, 9.455], [1.067, 7.062, 5.938], [4.491, 9.376, 11.743], [3.323, 7.323, 10.365], [8.748, 9.251, 8.069], [8.274, 3.358, 5.076], [9.363, 3.619, 7.515], [5.638, 2.512, 8.082], [2.128, 8.445, 12.357], [2.003, 3.954, 16.026], [6.455, 5.849, 14.464], [2.73, 3.248, 10.252], [4.597, 10.316, 5.517], [0.81, 0.624, 7.949], [6.348, 6.304, 8.823], [3.648, 8.038, 11.765], [4.797, 10.021, 16.098], [2.168, 0.381, 8.839], [7.698, 5.417, 8.818], [9.265, 7.487, 13.362], [3.923, 3.145, 11.364], [0.545, 7.478, 18.581], [7.651, 6.592, 16.778], [7.408, 8.82, 20.32], [2.035, 0.721, 23.492], [2.079, 10.421, 19.804], [7.285, 5.987, 19.822], [3.784, 7.12, 23.923], [3.784, 9.927, 23.864], [7.283, 9.929, 23.872], [7.286, 1.87, 23.922], [3.785, 4.678, 23.869], [0.316, 7.632, 16.531], [7.226, 3.487, 20.328], [0.812, 0.014, 15.113], [9.025, 4.724, 21.916], [0.236, 8.661, 20.285], [9.034, 7.446, 22.108], [9.034, 0.724, 23.494], [5.533, 9.972, 21.91], [7.376, 0.692, 19.274], [2.255, 6.622, 18.658], [5.739, 10.156, 19.766], [9.593, 6.008, 18.613], [2.035, 5.972, 23.496], [3.378, 3.442, 16.801], [1.721, 2.978, 14.78], [9.024, 9.973, 21.91], [0.705, 3.871, 17.081], [7.282, 4.68, 23.877], [5.534, 4.724, 21.915], [5.536, 0.723, 23.495], [5.747, 3.449, 18.064], [5.617, 4.635, 19.736], [7.513, 3.871, 15.996], [3.784, 1.868, 23.922], [0.285, 3.309, 22.396], [10.41, 9.628, 16.603], [0.26, 2.399, 18.549], [2.032, 4.72, 21.913], [8.887, 3.405, 18.169], [3.786, 8.558, 22.393], [2.035, 2.193, 22.104], [5.535, 7.445, 22.11], [2.032, 9.969, 21.909], [3.822, 7.779, 18.368], [8.866, 4.572, 19.902], [0.282, 9.928, 23.861], [0.286, 7.12, 23.922], [4.037, 0.771, 19.797], [9.059, 8.756, 18.268], [0.285, 8.557, 22.392], [1.509, 9.359, 18.191], [7.285, 3.314, 22.399], [7.416, 7.516, 18.57], [7.286, 7.122, 23.924], [3.785, 3.309, 22.396], [0.245, 0.84, 20.052], [9.096, 10.151, 19.78], [0.286, 1.869, 23.921], [9.033, 5.974, 23.499], [5.537, 2.196, 22.11], [5.069, 6.151, 18.361], [9.025, 4.998, 16.785], [5.536, 5.973, 23.5], [9.035, 2.197, 22.108], [0.284, 4.678, 23.867], [3.813, 8.846, 16.703], [4.054, 2.286, 18.359], [3.998, 3.483, 20.058], [2.035, 7.443, 22.106], [2.097, 1.601, 18.424], [7.284, 8.562, 22.396], [2.325, 1.131, 14.198], [0.101, 3.541, 20.196], [8.151, 4.013, 13.629], [4.456, 6.814, 12.553], [1.258, 0.54, 12.481], [2.364, 5.443, 15.486], [10.154, 9.243, 11.84], [8.855, 9.533, 15.417], [5.827, 2.858, 9.66], [5.182, 0.689, 17.331], [6.227, 10.471, 11.761], [7.408, 7.828, 14.673], [3.691, 8.796, 20.114], [0.788, 6.507, 14.111], [5.33, 5.076, 16.154], [7.558, 1.642, 16.802], [9.69, 0.812, 17.699], [9.556, 0.166, 13.734], [5.801, 8.683, 18.409], [8.552, 1.86, 14.417]]}, "structure_after_r2SCAN": {"cell_angstrom": [10.5, 10.5, 29.0], "elements": "O Si O O O O O O O O O O O Si Si Si O O Si Si O O O O Si Si O Si Si O Si O Si O O O O Si O Si Si O O O Si O O O O O Si O O O O O O O Si O Si O Si O O Si Si Si Si O O O Hf O O Hf Hf O O O O O O O O O O O O Hf O O O Hf O Hf O O O O O O Hf O Hf O O Hf Hf Hf O O Hf O O O Hf Hf O O O O Hf O Hf Hf O Hf O Hf O Hf O O Hf Hf O O O Hf O O O Hf Lu O Nd O O O O O O O Lu Lu O Nd Nd Nd O Lu O O", "tags": "01100111000100001100110111110001100100111000001010010110000111100011001111121122222111212221111211212221112211212222112211212122112221122211121211111111111111111111", "positions_angstrom": [[9.02, 7.674, 5.957], [8.79, 8.161, 11.937], [9.858, 4.937, 14.9], [6.569, 7.898, 8.567], [5.704, 0.952, 7.609], [6.299, 9.032, 15.314], [8.001, 9.434, 12.705], [2.739, 1.824, 9.412], [7.184, 9.766, 6.019], [5.627, 4.313, 5.391], [6.888, 3.154, 7.276], [1.389, 3.37, 11.029], [9.786, 10.264, 5.917], [10.114, 6.482, 6.295], [3.222, 9.884, 6.237], [6.782, 3.162, 5.648], [9.69, 4.291, 9.963], [7.149, 7.139, 12.301], [4.653, 4.762, 6.657], [9.652, 3.538, 5.932], [5.701, 6.166, 10.285], [1.112, 5.99, 10.596], [3.261, 10.345, 7.789], [6.236, 4.467, 11.943], [5.948, 6.133, 11.9], [2.42, 6.206, 9.624], [1.846, 9.847, 10.054], [0.338, 4.606, 11.04], [9.175, 4.836, 8.554], [6.327, 1.685, 5.157], [5.993, 0.391, 6.085], [7.087, 10.078, 10.017], [1.279, 9.554, 11.552], [0.166, 2.249, 5.79], [3.303, 5.57, 6.232], [10.222, 4.734, 12.488], [5.41, 5.811, 7.623], [2.508, 6.942, 6.649], [4.271, 0.164, 14.86], [5.594, 3.098, 11.243], [7.729, 8.83, 9.259], [2.224, 7.022, 8.242], [3.272, 8.268, 6.157], [9.987, 6.098, 7.887], [8.67, 9.215, 6.448], [1.891, 0.118, 5.616], [8.551, 7.9, 10.342], [4.352, 3.371, 7.493], [6.293, 1.972, 12.139], [10.084, 5.055, 5.485], [0.534, 0.724, 6.319], [2.967, 4.66, 9.429], [1.067, 7.062, 5.938], [4.523, 9.296, 11.773], [3.369, 7.257, 10.359], [8.748, 9.251, 8.069], [8.274, 3.358, 5.076], [9.363, 3.619, 7.515], [5.638, 2.512, 8.082], [2.177, 8.34, 12.344], [2.257, 3.731, 15.88], [6.615, 5.566, 14.287], [2.78, 3.225, 10.236], [4.597, 10.316, 5.517], [0.81, 0.624, 7.949], [6.348, 6.304, 8.823], [3.714, 7.936, 11.77], [5.019, 9.751, 15.951], [2.168, 0.381, 8.839], [7.698, 5.417, 8.818], [9.444, 7.348, 13.214], [3.968, 3.133, 11.36], [0.796, 7.188, 18.351], [7.856, 6.348, 16.601], [7.681, 8.487, 20.135], [2.31, 0.369, 23.296], [2.314, 10.092, 19.605], [7.528, 5.639, 19.624], [4.059, 6.768, 23.727], [4.059, 9.575, 23.668], [7.558, 9.577, 23.676], [7.561, 1.518, 23.726], [4.06, 4.325, 23.673], [0.523, 7.363, 16.287], [7.511, 3.148, 20.137], [0.981, -0.142, 15.017], [9.3, 4.372, 21.72], [0.507, 8.326, 20.089], [9.309, 7.093, 21.912], [9.309, 0.371, 23.298], [5.808, 9.62, 21.714], [7.616, 0.369, 19.134], [2.491, 6.318, 18.428], [5.987, 9.817, 19.58], [9.82, 5.738, 18.447], [2.31, 5.62, 23.3], [3.647, 3.222, 16.652], [1.993, 2.753, 14.636], [9.299, 9.621, 21.714], [0.98, 3.589, 16.94], [7.558, 4.328, 23.681], [5.809, 4.372, 21.719], [5.811, 0.37, 23.299], [6.018, 3.093, 17.88], [5.892, 4.274, 19.544], [7.642, 3.657, 15.872], [4.06, 1.516, 23.726], [0.56, 2.956, 22.2], [10.589, 9.376, 16.436], [0.522, 2.099, 18.343], [2.307, 4.367, 21.717], [9.13, 3.108, 17.976], [4.062, 8.206, 22.197], [2.31, 1.841, 21.908], [5.81, 7.093, 21.914], [2.307, 9.616, 21.713], [4.089, 7.439, 18.192], [9.136, 4.253, 19.717], [0.558, 9.575, 23.665], [0.561, 6.768, 23.726], [4.281, 0.427, 19.592], [9.32, 8.457, 18.094], [0.56, 8.205, 22.196], [1.697, 9.073, 17.989], [7.56, 2.961, 22.203], [7.699, 7.207, 18.421], [7.561, 6.769, 23.728], [4.06, 2.957, 22.2], [0.514, 0.526, 19.874], [9.357, 9.856, 19.601], [0.562, 1.516, 23.725], [9.308, 5.622, 23.303], [5.812, 1.843, 21.914], [5.298, 5.786, 18.17], [9.177, 4.746, 16.634], [5.811, 5.621, 23.304], [9.31, 1.845, 21.912], [0.559, 4.326, 23.671], [4.036, 8.601, 16.598], [4.289, 1.958, 18.17], [4.271, 3.128, 19.874], [2.31, 7.09, 21.91], [2.349, 1.273, 18.206], [7.559, 8.21, 22.2], [2.524, 0.895, 14.055], [0.361, 3.211, 20.001], [8.209, 3.845, 13.544], [4.524, 6.716, 12.553], [1.299, 0.425, 12.399], [2.568, 5.225, 15.34], [10.23, 9.145, 11.687], [9.022, 9.312, 15.292], [5.858, 2.809, 9.657], [5.483, 0.39, 17.165], [6.294, 10.36, 11.858], [7.593, 7.561, 14.55], [3.963, 8.442, 19.926], [0.904, 6.296, 14.044], [5.524, 4.742, 16.049], [7.772, 1.447, 16.727], [9.881, 0.534, 17.563], [9.696, 0.044, 13.643], [6.068, 8.336, 18.232], [8.646, 1.681, 14.366]]}, "notes_on_the_results": {"known_limit": "Where our DFT code holds a lanthanide's 4f shell in the core, it uses pslibrary's PAW files with an added f projector. That projector was set by agreement with VASP, so a repeat in VASP isn't wholly independent. "}, "run_times": ["melt and quench of 2 cells with the learned potential PET-MAD, 64 runs (164 atoms): 2,451 to 6,297 s each on 4 vCPUs (AMD EPYC, Intel Xeon).", "r²SCAN relaxation in our DFT code, 128 runs (164 atoms): 128 to 1,250 s each on 16 vCPUs (AMD EPYC, Intel Xeon).", "HSE06 single point in our DFT code, 4 runs (164 atoms): 422 to 1,020 s each on 16 vCPUs (AMD EPYC, Intel Xeon)."]}